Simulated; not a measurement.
{"formula": "SrCuTe2Se4", "space_group": "I-42m", "property": "Bader charges", "method": {"name": "r²SCAN+rVV10, with Bader's analysis of the density", "program": "our DFT code", "known_error": "In our tests on over 100 crystals, our DFT code's and VASP's mean charges of an element differed by 0.01 e in the median, and by about 0.3 e at most, in perchlorates, where our DFT code's match a calculation with all the electrons."}, "notes": ["A Bader charge is not an oxidation state: in a salt it's usually smaller, and in an alloy it also counts how the atoms share the space.", "Our own script averages the atoms' charges, and gives any maximum of the density on a bond between two like atoms of a non-metal or metalloid to those atoms.", "Electrons between the atoms, as in an electride, count as an atom's unless the density has a maximum there.", "The values leave out spin–orbit coupling."], "values": {"mean_charges_e": {"Sr": 1.56, "Cu": 0.43, "Te": 0.38, "Se": -0.69}, "mean_basin_volumes_Å3": {"Sr": 20.4, "Cu": 14.5, "Te": 28.6, "Se": 29.1}}, "structure": {"cell": {"a": 7.414, "c": 7.58}, "sites": [["Sr", "2a", 0, 0, 0], ["Cu", "2b", 0, 0, 0.5], ["Te", "4d", 0, 0.5, 0.25], ["Se", "8i", 0.1974, 0.1974, 0.3368]], "relaxed_in": "r²SCAN+rVV10", "starting_structure": "a calculated one from the Alexandria database"}, "ground_state": {"method": "r²SCAN+rVV10", "program": "our DFT code", "energy_above_hull_meV_per_atom": 88, "magnetic_order": "none"}, "run_times": {"this_property": ["Our DFT code, r²SCAN+rVV10 single point with Bader charges (8 atoms, 8×8×8 k-mesh): 46 s on 4 vCPUs (AMD EPYC)."]}}